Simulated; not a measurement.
{"formula": "Sc3Ru2Cu", "space_group": "P4/mmm", "property": "Mössbauer parameters", "of": {"nucleus": "99Ru"}, "method": {"name": "r²SCAN", "program": "dft", "known_error": "In our tests its isomer shifts missed 11 measured ones by 0.06 mm/s on average, of a range of 1.9."}, "notes": ["The parameters are for atoms at rest. Velocities are for the γ ray of 89.4 keV. The coupling is eQVzz, for the excited level's tabulated quadrupole moment Q of +231 mb (Stone, IAEA, INDC(NDS)-0833, 2021).", "The isomer shift is against Ru metal, from the density at the nucleus by a straight line that is fitted to the measured shifts of 11 sites. Four of those are complex ions, which we calculated in salts of our own choice. We haven't compared this nucleus's calculated couplings with measured ones."], "structure": {"cell": {"a": 3.239, "c": 9.46}, "sites": [["Sc", "1a", 0, 0, 0], ["Sc", "2g", 0, 0, 0.3254], ["Ru", "2h", 0.5, 0.5, 0.1721], ["Cu", "1d", 0.5, 0.5, 0.5]], "relaxed_in": "r²SCAN", "starting_structure": "a calculated one from the Open Quantum Materials Database"}, "values": {"sites": {"Ru": {"isomer_shift_mm_per_s": -0.1, "quadrupole_coupling_mm_per_s": 0.18, "Vzz_1e21_V_per_m2": 2.34, "asymmetry": 0, "Vzz_axis": "along c"}}}, "ground_state": {"method": "r²SCAN", "program": "dft", "energy_above_hull_meV_per_atom": 2, "magnetic_order": "none"}, "notes_on_the_results": {"notes": ["By Löwdin's projections, Ru's d orbitals hold 7.61 electrons, and dxy + dx²−y² − (dxz + dyz)/2 − dz² is −0.02, with z along the axis of Vzz. These counts move charge from anions to cations, so they compare only between sites with like neighbours, and to about 0.03 electron. A positive imbalance makes Vzz more positive, but uneven p orbitals, which aren't counted, often outweigh it."]}, "run_times": {"this_property": ["r²SCAN single point with electric field gradients (6 atoms, 3,888 k-points): 13 s on 16 vCPUs (AMD EPYC).", "r²SCAN single point with electric field gradients (6 atoms, 1,960 k-points): 23 s on 4 vCPUs (AMD EPYC).", "r²SCAN single point (6 atoms, 864 k-points): 14 s on 4 vCPUs (AMD EPYC).", "Together these used 5.9 vCPU-minutes."]}}